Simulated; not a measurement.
{"material": "amorphous Hf₃₁La₂₉Al₂₇Y₁₃ oxide", "family": "amorphous high-κ oxides", "design": {"base": "Hf", "second": "La", "second_percent": 29, "third": "Al", "third_percent": 27, "fourth": "Y", "fourth_percent": 13, "nitrogen": 0}, "nominal_atomic_percent": {"Al": 10.17, "Hf": 11.68, "La": 10.92, "O": 62.34, "Y": 4.9}, "method": "One cell of this glass, which learned potentials quenched from the melt and DFT then relaxed. One cell's values scatter about the glass's. Springs kept the hot anions from pairing. So fast a quench leaves more disorder than a real glass has, and the composition may really crystallise or unmix. VASP then calculated the cells in r²SCAN+rVV10 at one k-point, without spin. A cell counts as relaxed if no force is over 0.15 eV/Å. A learned potential proposes how the ions follow a strain or a field, and directions in which it slides are pinned. That can leave one cell's modulus a fifth too high. The moduli are Voigt's averages, an upper bound. Neighbours are counted within 1.32 times the cation's usual distance to its three nearest anions, and their means are over the cations. The mean bond length averages each kind of bond's median. The formation energy is from the elements' crystals and molecules, whose runs had their own cutoff and k-meshes, with no correction. The electrons' responses are plain r²SCAN's. The spectrum is of independent electrons on a finer mesh, with the empty bands raised by HSE06's shift. Tauc's line is fitted where α is 30,000 to 200,000 per cm, and no gap is given where it ends well below the cells' lowest transitions. The index is at 633 nm, from ε∞ in a finite field, with that spectrum's dispersion.", "check_against_measurements": {"summary": "Against measurements on dense films and bulk glasses of oxides and oxynitrides, this method's mean error, and its root-mean-square error in a change, were: density 1% low and 5% (45 cases); Young's modulus 18% low and 21% (29 cases); index 1% high and 3% (34 cases); dielectric constant κ 3% low and 37% (76 cases); Tauc gap 13% low and 23% (31 cases, and 1 with no value). Over amorphous materials of all sorts, they were 1% high and 2% for 50 bond lengths, and 1% high and 13% for 53 coordination numbers. No formation energy or thermal conductivity was compared.", "properties": {"density": {"bar": "met", "least_change_taken_as_resolved": "12%"}, "Young's modulus": {"bar": "missed, with an error in a change of 21% (23% among films), against a bar of 11% and 64% for predicting no change", "least_change_taken_as_resolved": "26%"}, "refractive index": {"bar": "missed, with an error in a change of 4.1% among films, against a bar of 3.5% and 19% for predicting no change", "least_change_taken_as_resolved": "7%"}, "dielectric constant κ": {"bar": "missed, with an error in a change of 37% (45% among films), against a bar of 15% and 90% for predicting no change", "least_change_taken_as_resolved": "57%"}, "Tauc gap": {"bar": "missed, with an error in a change of 23%, against a bar of 9% and 39% for predicting no change", "least_change_taken_as_resolved": "26%"}, "mean bond length": {"bar": "missed, with an error in a change of 2.7% among films, against a bar of 2% and 22% for predicting no change", "least_change_taken_as_resolved": "4%"}, "mean coordination number": {"bar": "missed, with an error in a change of 13% (15% among films), against a bar of 10% and 69% for predicting no change", "least_change_taken_as_resolved": "17%"}}}, "atoms_in_the_cell": {"Al": 11, "Hf": 12, "La": 11, "O": 63, "Y": 4}, "density_g_per_cm3": 6.411, "youngs_modulus_gpa": 108.996, "mean_coordination": 5.974, "mean_bond_length_angstrom": 2.186, "formation_energy_ev_per_atom": -3.622, "bulk_modulus_gpa": 102.974, "shear_modulus_gpa": 41.174, "failures": [], "structure_from_the_learned_potential": {"cubic_cell_side_angstrom": 11.154, "positions_angstrom": {"Al": [[3.931, 4.031, 3.121], [10.585, 1.287, 8.84], [9.669, 9.946, 9.082], [8.067, 0.278, 2.594], [10.77, 1.249, 3.399], [5.848, 7.87, 3.585], [9.687, 9.503, 1.13], [5.707, 5.285, 5.313], [0.338, 3.004, 5.787], [1.06, 9.554, 0.275], [2.433, 1.458, 3.622]], "Hf": [[5.885, 5.615, 8.643], [0.048, 4.091, 8.338], [9.392, 6.877, 3.176], [1.759, 1.658, 0.408], [3.946, 0.005, 9.604], [1.149, 9.497, 3.479], [0.99, 8.749, 8.116], [6.53, 10.872, 5.066], [8.765, 5.611, 6.78], [3.266, 4.51, 10.722], [7.271, 11.084, 10.462], [8.273, 3.874, 10.338]], "La": [[3.701, 8.283, 6.111], [7.859, 3.19, 3.943], [4.236, 9.847, 1.715], [9.753, 9.482, 5.667], [10.924, 4.08, 1.871], [5.556, 2.295, 1.096], [0.984, 6.239, 5.22], [1.89, 0.301, 6.644], [9.505, 7.056, 10.105], [7.36, 1.913, 7.805], [6.323, 5.969, 1.181]], "O": [[4.325, 4.531, 1.421], [1.278, 8.39, 10.073], [4.669, 3.956, 9.233], [2.425, 6.226, 0.039], [1.079, 1.596, 2.407], [10.398, 9.623, 10.68], [4.877, 6.117, 10.386], [0.268, 6.062, 2.882], [4.719, 7.508, 2.223], [9.977, 4.748, 10.935], [7.44, 4.178, 8.374], [2.826, 9.842, 8.307], [7.989, 9.284, 9.652], [2.299, 10.844, 0.001], [10.281, 5.82, 8.283], [1.091, 9.234, 6.069], [8.95, 0.414, 9.02], [2.689, 5.045, 3.771], [7.393, 4.847, 5.56], [6.616, 1.169, 2.957], [5.355, 6.98, 4.998], [2.062, 7.177, 7.554], [7.292, 3.839, 0.999], [10.646, 2.808, 4.247], [0.042, 11.1, 4.476], [9.607, 6.755, 5.36], [2.722, 10.87, 3.711], [6.822, 1.634, 5.645], [4.409, 9.307, 10.495], [0.318, 2.046, 7.378], [0.046, 10.769, 8.288], [5.94, 11.102, 8.894], [0.027, 10.182, 1.783], [8.22, 10.486, 1.122], [3.726, 2.299, 2.852], [4.9, 4.886, 6.817], [3.469, 1.316, 8.008], [9.305, 1.508, 2.5], [7.492, 5.808, 10.295], [5.187, 9.975, 6.331], [1.949, 2.139, 5.175], [5.585, 0.116, 0.374], [7.757, 10.225, 6.585], [1.817, 3.644, 0.76], [8.971, 4.959, 2.862], [8.273, 10.449, 4.026], [1.34, 4.318, 6.576], [10.012, 3.992, 6.478], [4.936, 7.441, 8.057], [1.919, 4.129, 9.155], [3.605, 1.868, 10.762], [10.09, 8.51, 8.093], [2.029, 8.765, 1.652], [7.396, 7.283, 3.085], [7.312, 1.956, 10.364], [10.611, 8.458, 3.787], [9.646, 2.887, 8.988], [0.334, 1.61, 10.311], [9.42, 7.777, 1.302], [7.504, 6.873, 7.768], [5.509, 4.296, 3.855], [5.616, 9.596, 3.674], [2.299, 7.881, 4.118]], "Y": [[3.318, 3.489, 7.554], [3.395, 7.64, 9.705], [6.535, 8.988, 7.943], [2.564, 6.631, 2.183]]}}, "structure_relaxed_by_dft": {"cubic_cell_side_angstrom": 11.135, "positions_angstrom": {"Al": [[3.929, 4.018, 3.117], [10.542, 1.3, 8.803], [9.636, 9.942, 9.052], [8.049, 0.277, 2.592], [10.755, 1.238, 3.388], [5.835, 7.857, 3.579], [9.666, 9.502, 1.127], [5.728, 5.279, 5.302], [0.365, 3.005, 5.763], [1.053, 9.538, 0.282], [2.443, 1.445, 3.613]], "Hf": [[5.886, 5.609, 8.639], [0.081, 4.093, 8.311], [9.38, 6.874, 3.172], [1.751, 1.647, 0.403], [3.94, 0.01, 9.6], [1.148, 9.478, 3.489], [0.982, 8.733, 8.108], [6.5, 10.863, 5.062], [8.751, 5.602, 6.798], [3.28, 4.48, 10.697], [7.259, 11.067, 10.448], [8.267, 3.862, 10.327]], "La": [[3.69, 8.285, 6.086], [7.845, 3.195, 3.903], [4.221, 9.815, 1.708], [9.725, 9.461, 5.669], [10.912, 4.07, 1.883], [5.548, 2.286, 1.09], [0.95, 6.229, 5.241], [1.897, 0.297, 6.643], [9.466, 7.062, 10.089], [7.221, 1.926, 7.81], [6.328, 5.937, 1.207]], "O": [[4.328, 4.508, 1.419], [1.257, 8.364, 10.067], [4.722, 3.91, 9.222], [2.425, 6.199, 0.04], [1.088, 1.578, 2.407], [10.374, 9.636, 10.653], [4.858, 6.085, 10.361], [0.254, 6.063, 2.869], [4.71, 7.489, 2.221], [9.95, 4.743, 10.951], [7.47, 4.19, 8.339], [2.798, 9.829, 8.315], [7.968, 9.269, 9.646], [2.318, 10.815, 0.014], [10.274, 5.817, 8.288], [1.102, 9.215, 6.053], [8.906, 0.426, 8.989], [2.666, 5.008, 3.76], [7.406, 4.828, 5.548], [6.593, 1.161, 2.944], [5.374, 6.978, 5.013], [2.053, 7.156, 7.539], [7.291, 3.817, 1.026], [10.625, 2.792, 4.24], [0.042, 11.076, 4.473], [9.575, 6.765, 5.355], [2.733, 10.838, 3.705], [6.777, 1.648, 5.641], [4.446, 9.267, 10.429], [0.322, 2.055, 7.358], [0.012, 10.757, 8.233], [5.932, 11.103, 8.881], [0.03, 10.173, 1.779], [8.188, 10.466, 1.123], [3.746, 2.284, 2.858], [4.941, 4.843, 6.803], [3.512, 1.312, 7.996], [9.293, 1.502, 2.481], [7.467, 5.782, 10.284], [5.125, 10.02, 6.33], [1.96, 2.134, 5.165], [5.541, 0.111, 0.351], [7.707, 10.19, 6.574], [1.817, 3.63, 0.768], [8.938, 4.96, 2.852], [8.256, 10.442, 4.025], [1.389, 4.312, 6.562], [10.061, 4.042, 6.442], [4.916, 7.403, 8.028], [1.951, 4.121, 9.134], [3.584, 1.891, 10.732], [10.061, 8.501, 8.072], [2.019, 8.742, 1.653], [7.379, 7.275, 3.07], [7.304, 1.956, 10.364], [10.585, 8.453, 3.772], [9.644, 2.903, 8.966], [0.334, 1.579, 10.274], [9.402, 7.774, 1.291], [7.497, 6.873, 7.778], [5.514, 4.32, 3.826], [5.591, 9.576, 3.684], [2.286, 7.849, 4.116]], "Y": [[3.35, 3.472, 7.526], [3.375, 7.607, 9.675], [6.484, 8.985, 7.954], [2.535, 6.603, 2.182]]}}, "run_times": ["melt and quench on the learned potential PET-MAD-S 1.6 (with VASP's single points, to correct its pressure), 6 runs (98 to 101 atoms): 6,539 to 8,819 s each on 4 vCPUs (AMD EPYC).", "r²SCAN+rVV10 relaxation in VASP, 6 runs (98 to 101 atoms): 374 to 2,736 s each on 16 vCPUs (AMD EPYC, Intel Xeon).", "r²SCAN response to a field in VASP, 4 runs (98 to 101 atoms): 1,539 to 4,202 s each on 16 vCPUs (AMD EPYC, Intel Xeon).", "r²SCAN+rVV10 force constants in VASP, 4 runs (98 to 101 atoms): 1,258 to 1,670 s each on 16 vCPUs (AMD EPYC).", "r²SCAN+rVV10 elastic constants in VASP, 6 runs (98 to 101 atoms): 1,131 to 4,990 s each on 16 vCPUs (AMD EPYC, Intel Xeon).", "HSE06 levels in VASP, 4 runs (98 to 101 atoms): 273 to 1,046 s each on 16 vCPUs (AMD EPYC, Intel Xeon).", "r²SCAN optical spectrum in VASP, 4 runs (98 to 101 atoms): 1,067 to 1,429 s each on 16 vCPUs (AMD EPYC, Intel Xeon)."]}